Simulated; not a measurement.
{"material": "amorphous SiO₂/largely crystalline HfO₂ with an oxide layer of 50% La and 50% Na", "family": "dipole layers between amorphous silica and largely crystalline hafnia", "design": {"dopant": "Na", "codopant": "La", "share": 50}, "added_cations_1e14_per_cm2": {"La": 3.63, "Na": 3.63}, "method": "Learned potentials made this structure. NEP89 quenched the two films, and PET-MAD relaxed them, and then, with every mass set to 25 u, melted the middle of the stack at 5000 K, held it at 3200 K for 4.5 ps, cooled it to 1400 K in 9 ps and then to 100 K, and relaxed it. r²SCAN at 500 eV (PAW, Γ point, dipole correction) then relaxed it for up to 12 steps, towards 0.12 eV/Å. Atoms tagged 0 stayed where the potentials put them, and those tagged 2 moved as one body. The undoped stacks' and crystalline oxides' values were calculated beforehand in the DFT code, with the same PAW files. A threshold shift is the vacuum step of a blank, which is the same stack with a layer of HfO₂, less this stack's.", "check_against_measurements": "This method missed its check: for six elements, differences between mean shifts were 0.32 V off, where 0.25 was allowed and predicting no change gives 0.44. That supports a large change's direction, and not its size. The other quantities are unchecked. No measured shift was compared for Na.", "limits": "There is no silicon channel, gate metal or fixed charge, and the layer was put at the interface by hand. The potentials have no explicit long-range electrostatics. PET-MAD's energies favour large dipoles more than r²SCAN's do, so it probably exaggerates differences between layers. The slab's free faces can set its gap. The melt's height is fixed by an assumed volume for each oxide, which the added thickness mostly repeats.", "note": "This is one small glass. Its step scatters from glass to glass by 0.6 to 1.2 V, depending on the layer, so only the mean of many is a prediction. A state's shares are as the DFT code divides it among the atoms, and another division would give other shares.", "zero_of_the_shifts": "The blank only adds HfO₂ to HfO₂, which should shift nothing, yet its vacuum step lies 0.26 ± 0.05 V from that of the stack with no layer, for an unknown cause. So the zero of these shifts is unsure by about that much, and those from the blank were mostly more negative than the measured ones.", "threshold_shift_of_all_cells_V": {"mean": -1.167, "standard_error": 0.083, "cells": 125, "mean_from_the_stack_with_no_layer": -0.897}, "r2SCAN": {"vacuum_step_hafnia_less_silica_eV": 0.143, "slab_gap_eV": 3.871, "highest_filled_state_shares": {"O": 0.95, "Si": 0.0, "Hf": 0.05, "La": 0.0, "Na": 0.0}, "lowest_empty_state_shares": {"O": 0.59, "Si": 0.16, "Hf": 0.01, "La": 0.19, "Na": 0.06}, "threshold_shift_V": -2.071, "largest_force_left_eV_per_angstrom": 0.078, "dopants": {"La": {"effective_coordination_number": 5.68, "oxygen_bond_angstrom": 2.409, "share_of_its_oxygens_on_Si": 0.35, "share_of_its_oxygens_on_Hf": 0.7}, "Na": {"effective_coordination_number": 4.34, "oxygen_bond_angstrom": 2.383, "share_of_its_oxygens_on_Si": 0.73, "share_of_its_oxygens_on_Hf": 0.4}}, "Si_O_Si_bridges": 42, "oxygens_on_one_Si": 12, "O_O_bonds": 0}, "structure_from_the_learned_potentials": {"cell_angstrom": [10.5, 10.5, 29.0], "elements": "O O O O Si O O Si Si Si O O Si O O O O Si Si O O O O O Si Si O Si O O O O O Si Si Si O Si Si Si Si O O O O O O Si O O O O O O O O O O Si Si Si O O Si O O Si O O O Si O O O O O Hf O O Hf O O O O Hf O O O O O O O Hf O Hf O Hf O O Hf O O Hf Hf Hf Hf O Hf Hf O O Hf O O Hf O O O O O O Hf Hf O Hf O O O O O Hf Hf Hf O O Hf O Hf O O Hf O O O La O O Na Na Na O O O O Na O La O La La", "tags": "1011010000011000100100010110010101111111100011011001010111101110100100012111122221221221111122111222111211122112121221212111211212122222122112221111111111111111", "positions_angstrom": [[1.827, 7.992, 9.797], [8.428, 9.501, 7.474], [1.238, 2.589, 9.656], [1.837, 5.696, 11.046], [6.46, 1.243, 5.998], [4.812, 6.382, 13.564], [7.334, 5.438, 5.715], [0.918, 10.482, 6.512], [5.293, 10.36, 8.242], [8.407, 6.592, 6.173], [3.147, 2.494, 6.081], [0.066, 7.032, 12.82], [8.578, 9.223, 10.486], [2.041, 4.934, 6.051], [6.105, 4.55, 7.964], [6.341, 0.931, 7.59], [5.367, 0.171, 9.871], [0.314, 2.493, 8.324], [7.405, 8.448, 8.17], [1.421, 0.072, 10.189], [0.814, 1.424, 7.234], [8.409, 8.034, 5.342], [5.873, 8.886, 7.781], [4.917, 5.098, 10.284], [0.693, 5.272, 6.919], [5.23, 9.646, 14.452], [8.527, 9.173, 12.056], [3.574, 0.929, 6.126], [9.287, 2.164, 8.718], [4.902, 2.597, 9.481], [3.861, 0.274, 7.602], [4.136, 10.265, 13.485], [2.281, 0.068, 5.614], [0.944, 9.278, 9.334], [4.307, 6.847, 15.018], [0.333, 5.778, 11.827], [8.879, 8.355, 14.421], [1.16, 6.497, 9.72], [8.656, 1.637, 10.118], [9.146, 6.926, 13.683], [1.015, 1.536, 10.924], [7.872, 6.982, 7.665], [10.147, 10.115, 5.563], [5.003, 0.852, 5.328], [2.017, 1.826, 12.094], [9.986, 8.849, 9.846], [0.218, 3.897, 7.583], [5.71, 1.717, 10.568], [0.766, 4.035, 15.229], [9.927, 5.966, 6.148], [1.153, 6.205, 8.146], [8.067, 0.465, 13.959], [7.592, 0.254, 5.337], [5.164, 6.275, 16.308], [3.555, 4.084, 8.091], [8.158, 0.134, 9.896], [4.492, 8.467, 15.28], [5.046, 1.867, 11.987], [10.01, 4.313, 14.274], [6.264, 4.364, 6.333], [8.003, 9.447, 13.574], [9.891, 1.584, 11.194], [10.161, 6.161, 10.36], [4.898, 4.13, 9.005], [7.258, 2.31, 10.558], [6.743, 2.852, 5.883], [3.355, 4.049, 6.466], [10.474, 4.449, 12.669], [0.94, 9.397, 7.716], [4.732, 4.597, 5.777], [8.635, 9.6, 5.865], [7.439, 8.255, 9.811], [4.523, 9.454, 21.857], [7.947, 2.153, 17.562], [3.162, 0.788, 16.016], [6.247, 3.093, 15.351], [2.068, 5.122, 16.4], [7.292, 0.708, 23.617], [1.994, 9.452, 21.651], [0.752, 2.454, 23.239], [7.291, 7.71, 23.628], [8.416, 9.223, 17.943], [7.291, 4.203, 23.623], [4.848, 4.208, 23.665], [1.921, 2.686, 19.511], [4.848, 7.702, 23.668], [4.527, 2.456, 21.852], [8.486, 7.716, 20.035], [8.262, 0.542, 19.89], [8.287, 4.215, 20.009], [3.225, 4.203, 20.063], [2.742, 0.746, 19.826], [5.996, 2.455, 23.246], [9.77, 9.454, 21.86], [5.248, 4.105, 16.705], [5.774, 0.325, 15.494], [7.921, 1.797, 15.457], [4.849, 0.707, 23.668], [7.242, 5.963, 21.668], [5.995, 9.454, 23.249], [9.427, 5.766, 14.776], [3.241, 5.93, 17.953], [9.413, 0.549, 18.101], [0.746, 5.955, 23.241], [4.595, 0.3, 17.363], [2.006, 9.333, 19.494], [8.535, 6.144, 18.0], [3.408, 7.704, 22.136], [5.991, 5.955, 23.249], [0.626, 4.345, 19.853], [8.913, 3.189, 14.494], [8.655, 7.706, 22.15], [0.163, 1.868, 18.878], [7.241, 9.456, 21.664], [7.282, 5.931, 19.536], [4.525, 5.956, 21.849], [10.104, 4.208, 23.67], [0.647, 6.139, 17.664], [2.045, 7.708, 23.615], [5.57, 0.349, 19.308], [9.771, 5.958, 21.856], [1.911, 5.873, 19.538], [6.959, 9.376, 19.389], [1.825, 3.533, 17.664], [3.411, 4.206, 22.133], [5.925, 7.492, 19.556], [0.449, 9.572, 18.205], [1.998, 2.457, 21.651], [3.609, 4.035, 15.578], [2.045, 4.202, 23.608], [4.536, 7.553, 18.123], [3.413, 0.705, 22.134], [8.659, 4.207, 22.148], [10.104, 0.706, 23.668], [9.774, 2.458, 21.856], [0.75, 9.452, 23.241], [3.275, 7.682, 19.943], [8.662, 0.706, 22.145], [2.045, 0.702, 23.605], [6.038, 4.747, 18.497], [9.784, 7.716, 18.432], [1.995, 5.961, 21.655], [10.102, 7.703, 23.672], [7.247, 2.46, 21.662], [9.73, 4.051, 18.067], [3.249, 9.177, 17.873], [7.964, 6.452, 12.696], [2.227, 9.141, 15.674], [3.077, 3.702, 11.163], [1.216, 1.888, 16.136], [6.439, 8.949, 13.57], [4.853, 2.341, 17.651], [9.648, 0.957, 16.167], [2.701, 6.696, 15.248], [3.463, 0.021, 11.461], [0.741, 7.614, 19.81], [6.459, 2.459, 19.474], [5.787, 9.083, 17.603], [4.129, 1.994, 14.237], [6.006, 6.625, 11.746]]}, "structure_after_r2SCAN": {"cell_angstrom": [10.5, 10.5, 29.0], "elements": "O O O O Si O O Si Si Si O O Si O O O O Si Si O O O O O Si Si O Si O O O O O Si Si Si O Si Si Si Si O O O O O O Si O O O O O O O O O O Si Si Si O O Si O O Si O O O Si O O O O O Hf O O Hf O O O O Hf O O O O O O O Hf O Hf O Hf O O Hf O O Hf Hf Hf Hf O Hf Hf O O Hf O O Hf O O O O O O Hf Hf O Hf O O O O O Hf Hf Hf O O Hf O Hf O O Hf O O O La O O Na Na Na O O O O Na O La O La La", "tags": "1011010000011000100100010110010101111111100011011001010111101110100100012111122221221221111122111222111211122112121221212111211212122222122112221111111111111111", "positions_angstrom": [[1.831, 7.934, 9.825], [8.428, 9.501, 7.474], [1.264, 2.547, 9.631], [1.833, 5.537, 10.999], [6.46, 1.243, 5.998], [4.654, 5.631, 13.297], [7.334, 5.438, 5.715], [0.918, 10.482, 6.512], [5.293, 10.36, 8.242], [8.407, 6.592, 6.173], [3.147, 2.494, 6.081], [0.143, 6.688, 12.874], [8.616, 9.087, 10.498], [2.041, 4.934, 6.051], [6.105, 4.55, 7.964], [6.341, 0.931, 7.59], [5.396, 0.154, 9.853], [0.314, 2.493, 8.324], [7.405, 8.448, 8.17], [1.376, 0.014, 10.165], [0.814, 1.424, 7.234], [8.409, 8.034, 5.342], [5.873, 8.886, 7.781], [4.884, 5.101, 10.262], [0.693, 5.272, 6.919], [5.131, 8.993, 14.188], [8.626, 8.759, 12.036], [3.574, 0.929, 6.126], [9.287, 2.164, 8.718], [4.98, 2.598, 9.469], [3.861, 0.274, 7.602], [4.281, 9.678, 13.041], [2.281, 0.068, 5.614], [0.934, 9.207, 9.326], [4.133, 6.142, 14.736], [0.323, 5.52, 11.763], [8.89, 7.921, 14.423], [1.165, 6.429, 9.735], [8.714, 1.599, 10.149], [9.212, 6.496, 13.689], [1.076, 1.509, 10.902], [7.872, 6.982, 7.665], [10.147, 10.115, 5.563], [5.003, 0.852, 5.328], [2.12, 1.701, 12.061], [9.972, 8.71, 9.754], [0.218, 3.897, 7.583], [5.743, 1.689, 10.56], [0.63, 3.296, 14.899], [9.927, 5.966, 6.148], [1.153, 6.205, 8.146], [7.825, -0.032, 13.789], [7.592, 0.254, 5.337], [4.993, 5.595, 16.026], [3.555, 4.084, 8.091], [8.258, 0.064, 10.049], [4.28, 7.783, 14.836], [5.059, 1.792, 11.97], [9.887, 3.809, 14.045], [6.264, 4.364, 6.333], [7.977, 8.932, 13.519], [9.96, 1.59, 11.206], [10.161, 6.057, 10.34], [4.898, 4.13, 9.005], [7.299, 2.256, 10.562], [6.743, 2.852, 5.883], [3.355, 4.049, 6.466], [10.377, 4.134, 12.469], [0.94, 9.397, 7.716], [4.732, 4.597, 5.777], [8.635, 9.6, 5.865], [7.415, 8.234, 9.792], [4.354, 8.6, 21.568], [7.779, 1.41, 17.334], [2.961, -0.057, 15.73], [6.057, 2.468, 15.241], [1.869, 4.375, 16.122], [7.123, -0.146, 23.327], [1.825, 8.598, 21.361], [0.583, 1.6, 22.95], [7.122, 6.856, 23.339], [8.254, 8.414, 17.64], [7.122, 3.349, 23.333], [4.679, 3.354, 23.376], [1.782, 1.833, 19.208], [4.679, 6.848, 23.378], [4.358, 1.602, 21.562], [8.328, 6.902, 19.744], [8.102, -0.291, 19.584], [8.118, 3.384, 19.721], [3.069, 3.353, 19.766], [2.593, -0.112, 19.503], [5.828, 1.601, 22.956], [9.601, 8.6, 21.57], [4.944, 3.393, 16.578], [5.576, -0.399, 15.317], [7.786, 1.315, 15.244], [4.681, -0.147, 23.378], [7.074, 5.109, 21.378], [5.826, 8.6, 22.959], [9.491, 5.273, 14.715], [3.151, 5.016, 17.661], [9.25, -0.253, 17.794], [0.578, 5.101, 22.952], [4.377, -0.522, 17.119], [1.826, 8.48, 19.204], [8.394, 5.318, 17.726], [3.24, 6.85, 21.847], [5.822, 5.101, 22.959], [0.485, 3.494, 19.599], [8.689, 2.777, 14.246], [8.487, 6.852, 21.861], [0.02, 1.006, 18.619], [7.072, 8.602, 21.374], [7.147, 5.12, 19.27], [4.357, 5.102, 21.559], [9.935, 3.354, 23.38], [0.526, 5.339, 17.421], [1.876, 6.854, 23.325], [5.404, -0.475, 19.022], [9.603, 5.104, 21.566], [1.766, 5.018, 19.26], [6.802, 8.558, 19.098], [1.633, 2.742, 17.37], [3.243, 3.352, 21.844], [5.782, 6.684, 19.286], [0.284, 8.751, 17.892], [1.829, 1.603, 21.361], [3.413, 3.325, 15.282], [1.876, 3.347, 23.318], [4.385, 6.722, 17.871], [3.245, -0.149, 21.844], [8.491, 3.353, 21.859], [9.936, -0.148, 23.379], [9.605, 1.604, 21.566], [0.581, 8.598, 22.951], [3.104, 6.822, 19.646], [8.493, -0.148, 21.856], [1.876, -0.152, 23.315], [5.838, 3.985, 18.286], [9.627, 6.904, 18.156], [1.827, 5.107, 21.366], [9.934, 6.849, 23.383], [7.078, 1.606, 21.372], [9.589, 3.212, 17.826], [3.065, 8.309, 17.582], [8.079, 6.034, 12.652], [1.975, 8.33, 15.491], [3.414, 3.872, 11.778], [1.081, 1.145, 15.8], [6.464, 8.28, 13.48], [4.582, 1.561, 17.396], [9.505, 0.386, 15.902], [2.534, 5.965, 14.993], [3.479, -0.159, 11.184], [0.571, 6.788, 19.536], [6.282, 1.643, 19.207], [5.59, 8.258, 17.312], [3.999, 1.335, 14.088], [6.093, 6.365, 11.759]]}, "run_times": ["melt and quench of 2 cells with the learned potential PET-MAD, 64 runs (160 atoms): 2,275 to 6,032 s each on 4 vCPUs (AMD EPYC, Intel Xeon).", "r²SCAN relaxation, 125 runs (160 atoms): 146 to 963 s each on 16 vCPUs (AMD EPYC, Intel Xeon).", "HSE06 single point, 4 runs (160 atoms): 442 to 851 s each on 16 vCPUs (AMD EPYC, Intel Xeon)."]}